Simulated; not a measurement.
{"formula": "LaPdZnAl2", "space_group": "Imm2", "property": "optical response and colour of a metal", "method": {"name": "r²SCAN", "program": "dft", "known_error": "In our tests on 21 metals, its reflectance near 633 nm missed the measured one by 4 percentage points in the median, but by 19 to 28 in copper, TiN and AuAl₂, and in an earlier test by 38 in VN."}, "notes": ["The spectrum is that of independent particles, without local fields or spin–orbit coupling. The free electrons' damping isn't calculated, but taken as 0.1 eV. The transitions between bands are smeared by 0.1 eV, and their lifetimes, which would smooth peaks and dips, are left out.", "A reflectance is a flat surface's at normal incidence, and the colour is that of its mirror reflection in daylight. They and ε are means over polarisations. The film is free-standing and has that mean ε, and the sunlight is AM1.5G. The sphere is far smaller than the wavelength, and a value for a range is a mean over photon energy.", "r²SCAN misplaces the f levels of La, so the transitions from or to them are unreliable.", "The lowest plasmon is taken as the first energy at which ε₁ rises through zero with an ε₂ under 2, or under 5 if that zero is sharp. The strongest peak of energy loss can lie far higher. Over 8 eV ε₁ often grazes zero, so the plasmon can be many eV wide, and another zero could have counted. Its energy hasn't been tested against measurement."], "structure": {"cell": {"a": 4.341, "b": 4.38, "c": 10.638}, "sites": [["La", "2a", 0, 0, 0], ["Pd", "2a", 0, 0, 0.3716], ["Zn", "2b", 0, 0.5, 0.2424], ["Al", "2a", 0, 0, 0.6041], ["Al", "2b", 0, 0.5, 0.7515]], "relaxed_in": "r²SCAN", "starting_structure": "a calculated one from the Alexandria database"}, "values": {"unscreened_plasma_energy_of_free_electrons_eV": 4.78, "least_unscreened_plasma_energy_over_polarisations_eV": 4.35, "polarisation_of_plasmon_and_onset": "along a", "lowest_plasmon_eV": 12.67, "interband_onset_eV": null, "reflectance_percent": {"450 nm": 55, "550 nm": 54, "633 nm": 59, "650 nm": 60}, "permittivity_at_633_nm": {"ε1": -7.1, "ε2": 15}, "interband_ε2": {"0.5 eV": 60, "0.75 eV": 53, "1 eV": 45, "1.25 eV": 27, "1.5 eV": 21, "2 eV": 15, "3 eV": 8.7, "5 eV": 8.3}, "plasmonic_quality_−ε1/ε2_at_633_nm": 0.47, "colour_CIELAB": {"L*": 79, "a*": 3, "b*": 2, "C*": 4}, "sunlight_absorbed_by_an_opaque_piece_percent": 36, "daylight_through_a_10_nm_film_percent": 31, "width_of_hyperbolic_range_eV": 0.0, "absorption_of_a_small_sphere_in_water_um2_per_um3": {"400 to 700 nm": 22, "700 to 1350 nm": 5.0}, "mean_interband_ε2_from_800_to_2500_nm": 40}, "ground_state": {"method": "r²SCAN", "program": "dft", "energy_above_hull_meV_per_atom": 82, "magnetic_order": "none"}, "notes_on_the_results": {"notes": ["The free electrons' plasma energy is 4.78 eV (5.0 along a, 5.0 along b and 4.3 along c). The plasmon is given for light polarised along a, where the crystal conducts best. That polarisation's ε₁ first rises through zero at 3.18 eV, but with an ε₂ of 8.0 that is too damped to count as a plasmon. The lowest zero that is sharp, or has little loss, is the plasmon at 12.67 eV.", "For light polarised along a, the ε₂ of the transitions between bands is already over 1 at 0.3 eV, the lowest energy that is looked at, so no onset is given. A clear window, in which it stays under 1 just above the plasmon, is looked for only where the plasmon lies under 5 eV.", "At 633 nm, by axis, ε is −8.5 + 18i along a, −11 + 16i along b and −2.3 + 11i along c. Depending on the polarisation, it reflects 63% along a, 66% along b and 49% along c, a contrast of 17 points.", "The absorption of a small sphere of it in water has no strong, clear peak between 0.5 and 5 eV, but rises to 64 μm² per μm³ by 5 eV. The sphere's plasmon needs ε₁ near −3.5 and a small ε₂.", "From 3.88 eV to 4.34 eV, ε₁ is negative for one polarisation and positive for another, and that is the widest of several such stretches. But to count as hyperbolic it has to be larger in size than ε₂ in both, and no such range is 0.05 eV wide. Within that stretch it comes nearest at 4.12 eV, where ε is −1.1 + 8.5i along a, −0.90 + 8.1i along b and 0.94 + 8.9i along c."]}, "run_times": {"this_property": ["r²SCAN single point with independent-particle optics (5 atoms, 576 k-points, 72 bands, k·p interpolation between the k-points): 73 s on 4 vCPUs (AMD EPYC)."]}}